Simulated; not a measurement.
{"formula": "Ag4Bi2O5", "space_group": "Pnna", "property": "Seebeck coefficient against doping and temperature", "of": {"carriers": "electrons"}, "method": {"name": "Boltzmann equation at a constant relaxation time, on HSE06's bands without spin–orbit coupling, as our own script fitted them to its levels and r²SCAN's", "program": "The DFT code and BoltzTraP2 26.3.1", "known_error": "In our only tests with gaps over 1 eV in r²SCAN, on three oxides and TiCoSb, whose gaps reach 2.2 eV, it fell short of all 14 measured coefficients, typically by a third. Those tests were with spin–orbit coupling."}, "notes": ["BoltzTraP2 interpolated the bands from 153 k-points that symmetry leaves distinct, and misses further points near the edges by about 2 meV.", "Each mass is that of one parabolic band with as many electrons and the same conductivity or Seebeck coefficient.", "The values without an axis are for grains of all orientations side by side.", "While one sign of carrier conducts, the coefficient depends on how the relaxation time changes with energy, and not on its length. The second set of values has scattering in proportion to the density of states, which in doped crystals missed measurements by more, nearly always falling short, and sometimes had the wrong sign.", "The highest power factor is sought among the dopings of 10¹⁷ to 10²¹ per cm³ that give the coefficient the carriers' own sign, and leave the Fermi level within 0.5 eV of the gap.", "Doping only moves the Fermi level in the static crystal's bands, which is crude at 10²¹ per cm³. Phonon drag and polarons are left out, and whether the crystal can be so doped or so heated isn't calculated.", "The remaining notes are on the crystal's structure and ground state.", "r²SCAN puts Cu's and Ag's filled d levels too high, so such a compound's gap is typically 0.8 to 1.5 eV too narrow, and can close."], "caution": "Some of these results are doubtful; see the notes after them.", "values": {"net_doping_per_cm3": [1e+18, 1e+19, 1e+20, 1e+21], "seebeck_coefficient_microvolt_per_K": {"300 K": [-595, -397, -203, -47], "600 K": [-664, -466, -268, -83], "900 K": [-703, -505, -307, -118]}, "seebeck_coefficient_with_scattering_by_density_of_states_microvolt_per_K": {"300 K": [-555, -358, -170, -36], "600 K": [-633, -435, -239, -55], "900 K": [-670, -472, -274, -80]}, "seebeck_coefficient_by_axis_microvolt_per_K": {"a": {"300 K": [-573, -375, -176, -43], "600 K": [-640, -441, -245, -96], "900 K": [-696, -498, -302, -135]}, "b": {"300 K": [-591, -393, -199, -34], "600 K": [-654, -456, -258, -67], "900 K": [-690, -492, -294, -103]}, "c": {"300 K": [-626, -428, -235, -67], "600 K": [-698, -500, -302, -102], "900 K": [-728, -530, -331, -130]}}, "conductivity_over_relaxation_time_1e18_per_ohm_m_s": {"300 K": [0.022, 0.22, 2.1, 17], "600 K": [0.019, 0.19, 1.8, 15], "900 K": [0.016, 0.16, 1.6, 13]}, "conductivity_over_relaxation_time_by_axis_1e18_per_ohm_m_s": {"a": {"300 K": [0.012, 0.12, 1.2, 5.2], "600 K": [0.0087, 0.087, 0.82, 5.4], "900 K": [0.0068, 0.068, 0.66, 5.1]}, "b": {"300 K": [0.039, 0.39, 3.8, 27], "600 K": [0.032, 0.32, 3.1, 23], "900 K": [0.026, 0.26, 2.5, 19]}, "c": {"300 K": [0.014, 0.14, 1.4, 19], "600 K": [0.016, 0.16, 1.6, 17], "900 K": [0.015, 0.15, 1.5, 14]}}, "fermi_level_above_the_conduction_band_bottom_eV": {"300 K": [-0.12, -0.06, 0.01, 0.15], "600 K": [-0.29, -0.17, -0.04, 0.14], "900 K": [-0.48, -0.3, -0.12, 0.11]}, "conductivity_mass_in_electron_masses": {"300 K": [1.3, 1.3, 1.3, 1.7], "600 K": [1.5, 1.5, 1.5, 1.9], "900 K": [1.8, 1.8, 1.8, 2.2]}, "seebeck_mass_in_electron_masses": {"300 K": [2.2, 2.2, 2.1, 1.6], "600 K": [1.9, 1.9, 1.8, 1.5], "900 K": [1.7, 1.7, 1.7, 1.5]}, "highest_power_factor_over_relaxation_time_1e10_W_per_m_K2_s": {"300 K": 9.1, "600 K": 17, "900 K": 21}, "doping_at_that_power_factor_per_cm3": {"300 K": 2e+20, "600 K": 3e+20, "900 K": 4e+20}, "seebeck_coefficient_at_that_power_factor_microvolt_per_K": {"300 K": -163, "600 K": -176, "900 K": -181}, "gap_of_these_bands_eV": 2.84}, "structure": {"cell": {"a": 14.286, "b": 5.836, "c": 8.73}, "sites": [["Ag", "4c", 0.25, 0, 0.0632], ["Ag", "4d", 0.748, 0.25, 0.25], ["Ag", "8e", 0.0795, 0.511, 0.6427], ["Bi", "8e", 0.1114, 0.5039, 0.0845], ["O", "4c", 0.25, 0, 0.563], ["O", "8e", 0.0444, 0.0536, 0.6271], ["O", "8e", 0.115, 0.6359, 0.4185]], "relaxed_in": "r²SCAN", "starting_structure": "a measured one from the Crystallography Open Database"}, "ground_state": {"method": "r²SCAN", "program": "dft", "energy_above_hull_meV_per_atom": 6, "magnetic_order": "none"}, "notes_on_the_results": {"notes": ["The bands are r²SCAN's, corrected by a fit to HSE06's own levels at 46 k-points. Near the edges the fit misses a point that is left out of it by about 8 meV, on average.", "The bands have a gap of 2.84 eV, against a gap of 2.03 eV in r²SCAN.", "Within 0.3 eV of their bottom, the conduction bands have minima at a point near k = (0.5, 0.38, 0.48) (2 valleys). Here k is in the reciprocal axes of the conventional cell. Near the valence band's top the fit misses one of HSE06's own levels by 29 meV. Valleys with a barrier of under 15 meV between them count as one.", "These bands leave out spin–orbit coupling, which in so large a cell could need more than the 108 GiB of memory that we gave a run. It would change the coefficient wherever it splits or moves a band's edge. In the DFT code's r²SCAN, the bands have a gap of 1.94 eV with it, and a gap of 2.03 eV without."]}, "run_times": {"this_property": ["r²SCAN single point with band energies, 8 runs (44 atoms, 12 k-points): from 13 s (bands at 4 k-points) to 70 s (bands at 58 k-points) on 16 vCPUs (AMD EPYC), summing to 3.9 min.", "Gaussian-process model of a hybrid's correction to the bands, 4 runs: 2 to 3 s each on 4 vCPUs (AMD EPYC), summing to 10 s.", "HSE06 single point with band energies, 7 runs (44 atoms, 6 k-points, bands at 6 k-points, light settings): 38 to 49 s each on 32 vCPUs (AMD EPYC), summing to 5.0 min.", "BoltzTraP2, band interpolation and Boltzmann transport (44 atoms, 32 bands, 153 irreducible k-points): 9 s on 4 vCPUs (AMD EPYC).", "BoltzTraP2, band interpolation and search for valleys (44 atoms, 32 bands, 153 irreducible k-points): 5 s on 4 vCPUs (AMD EPYC).", "Together these used 3.7 vCPU-hours."]}}